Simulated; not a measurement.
{"film": "amorphous In–Zn oxide (In:Zn = 1:5)", "defect": "an added O₂ molecule", "method": "Plane-wave PAW DFT in our DFT code, at the one k-point (¼, ¼, ¼) and at the film's own fixed lattice. r²SCAN found the structures, with the middle of a smooth cutoff at 330 eV in the searches and then at 540 eV. HSE06, DD-PBE0 and HISS are single points at those structures, at 510 eV. DD-PBE0 has 1/ε∞ = 0.253 of exact exchange, by the film's calculated ε∞, and HISS is a double range-separated hybrid. An even number of electrons was relaxed without spin, and then tested for a lower magnetic state in r²SCAN, but not in the hybrids. \"HSE06, relaxed\" is no single point, but has each structure converged again in HSE06. At each charge DFT relaxed starting structures about the site. Where a first round of those gave a form of the wanted sort, with an even number of electrons, a learned potential proposed more. The lowest form of that sort was taken, which needn't be the lowest in the cell. Where hops were searched, it then settled, step by step, into any lower minimum that it reaches with its charge kept, either over less than 0.2 eV or, if that minimum is no hop away, by a way no higher than its lowest hop. The film wasn't annealed about it. The two added O stay bonded: as a molecule at 0, a superoxide at −1 and a peroxide at −2. Unlike other even forms, the molecule was relaxed with spin, as a triplet, and has to keep at least 1.4 of its spin of 2 on its own atoms. Two separate added O may lie lower, and so may the charge −4, as two oxide ions. The first starts lay within about 3.5 Å of the chosen O, and were followed wherever they relaxed to. No dispersion correction was added, which would lower a molecule's energy in the film. Its turning and rattling are treated as harmonic vibrations, which is crude in a wide void. A formation energy has the Fermi level at the same method's conduction edge, counts O from ½O₂ at rest, and has Kumagai and Oba's correction for a charge's images. A level (q/q′) is the Fermi level at which those charges' lowest forms tie. Unless they say otherwise, levels are counted from the same method's conduction edge in the perfect cell, with its atoms at rest, so a positive one is in the band. The valence edge is that cell's highest filled level, and a level under it means that the holes would rather be in the band. Two charges' forms may lie at different places, and what is calculated from both then includes the energy of that move. A site that has no such form, as one that traps nothing, has no value. Two sites that lead to one form count once. Each quantity is over the sites that have it in all the methods shown, if there are at least four, and a method that lacks over a fifth of its sites isn't shown. Any groups are by the metals about the defect's anion, or for a level or a filling about the O that was taken out.", "film's_making": "The film is modelled by 6 cubic, periodic and stoichiometric cells of 150 atoms, with no surface and no hydrogen of their own. A learned potential cooled each from a melt, at 30 K/ps from 1,900 to 700 K, at no pressure. Most compositions were cooled more slowly, but those like this one then tend to crystallise. 2 more of this film's cells were dropped for beginning to crystallise. r²SCAN relaxed the cells to zero pressure, though a cube keeps a shear stress of about 1 GPa, and aged them: it put a vacancy (neutral, and +2) or a proton at each O, or a hydride beside each metal atom, relaxed, undid that and relaxed again, and kept any form that was over 0.04 eV lower with no O–O or metal–metal bond. A wider search can still find lower ones. A sputtered or ALD film isn't made so, and its structure may differ.", "known_errors": {"levels": "At 30 sites of ten such defects in three compositions, r²SCAN's search was repeated with up to twice the starts and other random shakes. Of their 55 forms, 51 kept their energy within 0.05 eV. The other four differed by 0.3 to 0.5 eV (20 to 35% of r²SCAN's mean gap), two each way, so a search can miss a lower form. In cells four times as large, relaxed again in r²SCAN at the lower cutoff and with no new search, 55 formation energies moved by 0.13 eV, and 39 levels by 0.12 (root mean squares; both about 9% of that gap). Those of charged added O, of two holes and of two trapped electrons moved by up to 0.5. At the same structures, 16 r²SCAN levels differed in VASP by 0.04 eV, and 47 formation energies by 0.08 (root mean squares; 3 and 6% of that gap). From each method's conduction edge, 27 two-electron levels of added O, and of N, F or Cl in an O's place, lay on average 0.60 eV higher in r²SCAN than in the RPA with G₀W₀'s edge, and 0.42 higher in HSE06 (20 and 14% of G₀W₀'s gap). DD-PBE0's and HISS's differed from the RPA's by 2 and 4% of it (root mean squares)."}, "lab_check": {"levels": "No energy or level of this defect in an amorphous film was compared with a measurement, so those and their trends with composition are unchecked. We found no sound measured energy of a peroxide of In, Ga or Zn. In crystals, the enthalpies of making Li₂O₂, SrO₂ and BaO₂ from their metals' oxides and O₂ were compared with measured ones, at 298 K and with r²SCAN's harmonic modes. HSE06's were too high by 0.29 eV for each added O (a root mean square; 49% of their size), which misses our bar of 0.2 eV, DD-PBE0's by 49%, HISS's by 41% and r²SCAN's by 27%. HSE06's changes between metals were off by 17% of the measured changes, within our bar of 50%. HSE06's gap of amorphous InGaZnO₄ is 21% under measured ones, and DD-PBE0's and HISS's are 8 to 9% over."}, "density_g/cm³": 5.92, "sites": "6 in 6 cells, each an O that was chosen beside its cell's widest void", "of_which_had_their_hops_searched,_and_so_could_settle_lower": 6, "mean_gap_eV": {"r²SCAN": 0.92, "HSE06": 2.04, "DD-PBE0": 2.76, "HISS": 2.93, "HSE06, relaxed": 2.07}, "sites_with_a_form_from_r²SCAN's_search,_by_charge": {"0": 6, "−1": 6, "−2": 6}, "sites_with_both_even_charges,_by_the_stablest_at_the_conduction_edge": {"r²SCAN": {"−2": 4, "−1": 2}, "HSE06": {"−2": 5, "−1": 1}, "DD-PBE0": {"−2": 5, "−1": 1}, "HISS": {"−2": 5, "−1": 1}, "HSE06, relaxed": {"−2": 5, "−1": 1}}, "the level (0/−2) from the conduction edge, in eV": {"sites": 6, "mean": {"r²SCAN": -0.4, "HSE06": -0.71, "DD-PBE0": -1.03, "HISS": -1.23, "HSE06, relaxed": -0.7}, "standard_deviation": {"r²SCAN": 0.23, "HSE06": 0.25, "DD-PBE0": 0.25, "HISS": 0.26, "HSE06, relaxed": 0.25}, "least": {"r²SCAN": -0.73, "HSE06": -1.03, "DD-PBE0": -1.35, "HISS": -1.52, "HSE06, relaxed": -1.04}, "most": {"r²SCAN": -0.14, "HSE06": -0.34, "DD-PBE0": -0.66, "HISS": -0.81, "HSE06, relaxed": -0.36}}, "the level (0/−1) from the conduction edge, in eV": {"sites": 6, "mean": {"r²SCAN": -0.69, "HSE06": -1.07, "DD-PBE0": -1.39, "HISS": -1.65, "HSE06, relaxed": -1.05}, "standard_deviation": {"r²SCAN": 0.26, "HSE06": 0.28, "DD-PBE0": 0.28, "HISS": 0.29, "HSE06, relaxed": 0.28}, "least": {"r²SCAN": -1.15, "HSE06": -1.54, "DD-PBE0": -1.86, "HISS": -2.06, "HSE06, relaxed": -1.53}, "most": {"r²SCAN": -0.44, "HSE06": -0.71, "DD-PBE0": -1.03, "HISS": -1.23, "HSE06, relaxed": -0.74}}, "the level (−1/−2) from the conduction edge, in eV": {"sites": 6, "mean": {"r²SCAN": -0.11, "HSE06": -0.35, "DD-PBE0": -0.67, "HISS": -0.8, "HSE06, relaxed": -0.36}, "standard_deviation": {"r²SCAN": 0.4, "HSE06": 0.47, "DD-PBE0": 0.47, "HISS": 0.57, "HSE06, relaxed": 0.47}, "least": {"r²SCAN": -0.65, "HSE06": -0.97, "DD-PBE0": -1.28, "HISS": -1.48, "HSE06, relaxed": -0.98}, "most": {"r²SCAN": 0.55, "HSE06": 0.42, "DD-PBE0": 0.11, "HISS": 0.18, "HSE06, relaxed": 0.42}}, "the correlation energy U, which is the second electron's level less the first's, in eV": {"sites": 6, "mean": {"r²SCAN": 0.59, "HSE06": 0.71, "DD-PBE0": 0.72, "HISS": 0.85, "HSE06, relaxed": 0.69}, "standard_deviation": {"r²SCAN": 0.5, "HSE06": 0.59, "DD-PBE0": 0.6, "HISS": 0.75, "HSE06, relaxed": 0.59}, "least": {"r²SCAN": -0.05, "HSE06": -0.05, "DD-PBE0": -0.05, "HISS": -0.03, "HSE06, relaxed": -0.1}, "most": {"r²SCAN": 1.37, "HSE06": 1.53, "DD-PBE0": 1.55, "HISS": 1.97, "HSE06, relaxed": 1.55}}, "the formation energy at charge 0, in eV": {"sites": 6, "mean": {"r²SCAN": 1.04, "HSE06": 1.67, "DD-PBE0": 1.66, "HISS": 1.61, "HSE06, relaxed": 1.61}, "standard_deviation": {"r²SCAN": 0.33, "HSE06": 0.41, "DD-PBE0": 0.41, "HISS": 0.48, "HSE06, relaxed": 0.4}, "least": {"r²SCAN": 0.58, "HSE06": 1.11, "DD-PBE0": 1.09, "HISS": 0.99, "HSE06, relaxed": 1.06}, "most": {"r²SCAN": 1.42, "HSE06": 2.23, "DD-PBE0": 2.22, "HISS": 2.28, "HSE06, relaxed": 2.14}}, "the formation energy at charge −1, in eV": {"sites": 6, "mean": {"r²SCAN": 0.34, "HSE06": 0.6, "DD-PBE0": 0.27, "HISS": -0.04, "HSE06, relaxed": 0.56}, "standard_deviation": {"r²SCAN": 0.57, "HSE06": 0.66, "DD-PBE0": 0.66, "HISS": 0.73, "HSE06, relaxed": 0.65}, "least": {"r²SCAN": -0.57, "HSE06": -0.43, "DD-PBE0": -0.77, "HISS": -1.06, "HSE06, relaxed": -0.47}, "most": {"r²SCAN": 0.93, "HSE06": 1.29, "DD-PBE0": 0.95, "HISS": 0.74, "HSE06, relaxed": 1.22}}, "the formation energy at charge −2, in eV": {"sites": 6, "mean": {"r²SCAN": 0.23, "HSE06": 0.25, "DD-PBE0": -0.4, "HISS": -0.84, "HSE06, relaxed": 0.2}, "standard_deviation": {"r²SCAN": 0.67, "HSE06": 0.73, "DD-PBE0": 0.73, "HISS": 0.75, "HSE06, relaxed": 0.74}, "least": {"r²SCAN": -0.87, "HSE06": -0.95, "DD-PBE0": -1.61, "HISS": -2.04, "HSE06, relaxed": -1.02}, "most": {"r²SCAN": 0.96, "HSE06": 1.06, "DD-PBE0": 0.41, "HISS": 0.06, "HSE06, relaxed": 1.01}}}